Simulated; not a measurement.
{"formula": "CoGeS", "space_group": "P2_1/c", "property": "Bader charges", "method": {"name": "r²SCAN, with Bader's analysis of the density", "program": "our DFT code", "known_error": "In our tests on over 100 crystals, our DFT code's and VASP's mean charges of an element differed by 0.01 e in the median, and by about 0.3 e at most, in perchlorates, where our DFT code's match a calculation with all the electrons."}, "notes": ["A Bader charge is not an oxidation state: in a salt it's usually smaller, and in an alloy it also counts how the atoms share the space.", "Our own script averages the atoms' charges, and gives any maximum of the density on a bond between two like atoms of a non-metal or metalloid to those atoms."], "caution": "The crystal's structure or ground state is in some doubt; see the notes after the results.", "structure": {"cell": {"a": 5.699, "b": 5.673, "c": 5.723, "beta": 112.07}, "sites": [["Co", "4e", 0.2082, 0.0106, 0.1983], ["Ge", "4e", 0.3555, 0.6344, 0.1257], ["S", "4e", 0.1534, 0.1296, 0.8191]], "relaxed_in": "r²SCAN", "starting_structure": "a calculated one from the Alexandria database"}, "values": {"mean_charges_e": {"Co": 0.19, "Ge": 0.47, "S": -0.66}, "mean_basin_volumes_Å3": {"Co": 10.8, "Ge": 15.2, "S": 16.9}}, "ground_state": {"method": "r²SCAN", "program": "our DFT code", "energy_above_hull_meV_per_atom": 22, "magnetic_order": "none"}, "notes_on_the_results": {"notes": ["The remaining notes are on the crystal's structure and ground state.", "Learned potentials relaxed some other structures of this formula and put them higher, and DFT didn't calculate them, so one may still be lower.", "In r²SCAN, a gap as narrow as this crystal's is often half the real one, or less."]}, "run_times": {"this_property": ["Our DFT code, r²SCAN single point with Bader charges (12 atoms, 252 k-points): 33 s on 4 vCPUs (AMD EPYC)."]}}